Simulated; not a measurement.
{"material": "amorphous SiO₂/largely crystalline HfO₂ with an oxide layer of 50% Hg and 50% Lu", "family": "dipole layers between amorphous silica and largely crystalline hafnia", "design": {"dopant": "Lu", "codopant": "Hg", "share": 50}, "added_cations_1e14_per_cm2": {"Hg": 3.63, "Lu": 3.63}, "method": "Learned potentials made this structure. NEP89 quenched the two films, and PET-MAD relaxed them, and then, with every mass set to 25 u, melted the middle of the stack at 5000 K, held it at 3200 K for 4.5 ps, cooled it to 1400 K in 9 ps and then to 100 K, and relaxed it. r²SCAN at 500 eV (PAW, Γ point, dipole correction) then relaxed it for up to 12 steps, towards 0.12 eV/Å. Atoms tagged 0 stayed where the potentials put them, and those tagged 2 moved as one body. The undoped stacks' and crystalline oxides' values were calculated beforehand in the DFT code, with the same PAW files. A threshold shift is the vacuum step of a blank, which is the same stack with a layer of HfO₂, less this stack's.", "check_against_measurements": "This method missed its check: for six elements, differences between mean shifts were 0.32 V off, where 0.25 was allowed and predicting no change gives 0.44. That supports a large change's direction, and not its size. The other quantities are unchecked. No measured shift was compared for Hg. No measured shift was compared for Lu.", "limits": "There is no silicon channel, gate metal or fixed charge, and the layer was put at the interface by hand. The potentials have no explicit long-range electrostatics. PET-MAD's energies favour large dipoles more than r²SCAN's do, so it probably exaggerates differences between layers. The slab's free faces can set its gap. The melt's height is fixed by an assumed volume for each oxide, which the added thickness mostly repeats.", "note": "This is one small glass. Its step scatters from glass to glass by 0.6 to 1.2 V, depending on the layer, so only the mean of many is a prediction. A state's shares are as the DFT code divides it among the atoms, and another division would give other shares.", "zero_of_the_shifts": "The blank only adds HfO₂ to HfO₂, which should shift nothing, yet its vacuum step lies 0.26 ± 0.05 V from that of the stack with no layer, for an unknown cause. So the zero of these shifts is unsure by about that much, and those from the blank were mostly more negative than the measured ones.", "r2SCAN": {"vacuum_step_hafnia_less_silica_eV": -0.214, "slab_gap_eV": 1.807, "highest_filled_state_shares": {"O": 0.86, "Si": 0.0, "Hf": 0.02, "Lu": 0.12, "Hg": 0.0}, "lowest_empty_state_shares": {"O": 0.49, "Si": 0.02, "Hf": 0.01, "Lu": 0.02, "Hg": 0.46}, "threshold_shift_V": -1.151, "largest_force_left_eV_per_angstrom": 0.311, "dopants": {"Hg": {"effective_coordination_number": 2.3, "oxygen_bond_angstrom": 2.081, "share_of_its_oxygens_on_Si": 0.67, "share_of_its_oxygens_on_Hf": 0.33}, "Lu": {"effective_coordination_number": 5.15, "oxygen_bond_angstrom": 2.181, "share_of_its_oxygens_on_Si": 0.61, "share_of_its_oxygens_on_Hf": 0.39}}, "Si_O_Si_bridges": 42, "oxygens_on_one_Si": 12, "O_O_bonds": 0}, "structure_from_the_learned_potentials": {"cell_angstrom": [10.5, 10.5, 29.0], "elements": "O O O O O Si Si O Si Si Si Si O O O O O O Si O O O Si O Si Si O Si Si O O O O O O Si O O O O Si O O O O Si Si Si O O O Si Si Si O O O O O O O Si O O O Si O O Si Si O O Hf O O O Hf Hf O O O O Hf O O Hf O O Hf O Hf O O O Hf O O O O O Hf Hf O O O O O O O Hf O O O O O O O Hf Hf Hf Hf O O O O O Hf O O Hf Hf O O Hf Hf O O Hf Hf O Hf Hf O O O O Lu Hg O Hg Hg O Lu O O O O O Lu O Lu Hg", "tags": "000111011101001011000011101100111010001100010100101011000010011110001111122112112121112111222211122221122222211211121122211122222212112112111221111111111111111111", "positions_angstrom": [[0.65, 7.372, 8.626], [7.923, 1.244, 8.855], [8.606, 9.774, 5.842], [2.519, 2.876, 13.199], [3.113, 10.229, 10.668], [8.239, 6.493, 9.834], [7.054, 9.508, 6.285], [7.16, 5.999, 10.984], [8.178, 2.794, 9.184], [6.212, 4.547, 10.904], [3.577, 5.791, 7.217], [6.753, 8.811, 15.033], [9.646, 9.429, 8.15], [1.666, 3.479, 5.29], [8.994, 7.884, 10.148], [0.365, 2.667, 7.388], [0.745, 4.154, 11.52], [3.164, 6.512, 11.179], [6.63, 6.561, 7.02], [2.725, 1.775, 6.912], [2.504, 6.864, 6.618], [7.392, 6.573, 8.465], [4.004, 7.497, 12.247], [4.889, 8.605, 11.404], [8.988, 3.705, 13.872], [6.426, 0.661, 8.592], [5.604, 0.323, 9.934], [9.752, 4.155, 11.002], [10.016, 9.482, 6.582], [9.395, 3.806, 5.518], [9.502, 2.834, 10.093], [9.394, 5.365, 9.971], [5.05, 8.991, 18.116], [0.58, 0.2, 6.399], [8.256, 4.996, 14.633], [1.262, 1.297, 7.402], [8.175, 3.65, 7.83], [7.003, 2.709, 5.591], [6.975, 3.388, 10.095], [5.039, 5.092, 9.967], [0.353, 3.848, 6.242], [1.536, 0.612, 8.83], [5.041, 6.431, 7.309], [4.843, 0.628, 12.433], [3.737, 4.37, 6.471], [3.583, 8.978, 14.79], [5.783, 1.675, 5.9], [3.136, 2.977, 5.906], [8.753, 4.237, 12.292], [4.432, 2.27, 5.173], [0.571, 9.472, 10.464], [7.929, 3.869, 6.244], [3.442, 5.243, 10.173], [1.63, 0.234, 10.376], [6.676, 9.743, 7.858], [6.801, 7.912, 6.115], [5.627, 1.62, 7.535], [6.175, 0.134, 5.459], [7.489, 7.99, 13.826], [0.434, 5.36, 6.858], [0.163, 8.031, 6.165], [10.271, 8.558, 9.374], [3.07, 8.232, 13.367], [5.941, 4.16, 12.425], [4.998, 6.532, 13.057], [0.928, 6.899, 7.071], [2.892, 5.455, 8.649], [7.207, 5.324, 6.133], [4.664, 10.208, 11.133], [1.933, 3.048, 11.725], [3.031, 3.773, 10.744], [3.079, 8.156, 16.146], [10.277, 2.564, 18.435], [1.559, 0.165, 21.814], [10.303, 8.27, 23.824], [6.797, 6.578, 20.135], [6.763, 7.834, 18.353], [3.306, 1.582, 22.297], [2.766, 10.368, 14.96], [10.277, 1.299, 20.118], [6.807, 0.212, 23.769], [3.239, 1.272, 20.058], [10.304, 6.83, 22.3], [0.09, 0.28, 15.144], [1.593, 3.439, 18.406], [8.539, 5.124, 19.7], [5.054, 7.945, 22.01], [1.502, 8.683, 18.336], [1.543, 10.319, 19.695], [3.317, 9.24, 19.878], [5.055, 9.418, 23.399], [8.566, 5.416, 21.814], [3.305, 0.212, 23.77], [8.552, 7.942, 22.012], [3.465, 2.545, 18.304], [8.462, 3.679, 18.208], [6.913, 7.83, 16.317], [6.801, 8.271, 23.827], [5.055, 2.696, 22.007], [6.807, 5.461, 23.769], [5.056, 4.168, 23.398], [1.646, 5.035, 19.698], [10.24, 9.287, 19.995], [10.308, 5.461, 23.774], [3.306, 5.463, 23.772], [3.306, 8.272, 23.825], [8.566, 0.165, 21.814], [1.558, 5.415, 21.815], [10.308, 0.21, 23.772], [10.122, 7.804, 18.538], [5.165, 3.754, 18.104], [8.556, 2.694, 22.012], [3.323, 6.57, 20.156], [8.542, 9.008, 18.177], [1.989, 6.11, 17.989], [1.555, 7.943, 22.014], [8.528, 6.452, 18.198], [3.405, 7.756, 18.37], [3.304, 6.833, 22.299], [6.803, 6.832, 22.3], [1.556, 9.418, 23.4], [5.059, 6.479, 18.146], [6.784, 4.024, 20.067], [8.014, 2.424, 14.242], [5.06, 0.169, 21.814], [10.307, 3.021, 23.821], [8.556, 9.416, 23.399], [6.804, 3.022, 23.823], [1.558, 2.693, 22.01], [1.558, 4.167, 23.399], [8.523, 10.404, 19.682], [3.308, 3.021, 23.824], [6.783, 9.303, 19.907], [5.081, 5.187, 19.684], [6.805, 1.584, 22.298], [10.385, 6.544, 20.122], [10.281, 4.082, 19.908], [8.559, 4.167, 23.399], [5.024, 10.363, 19.66], [6.858, 1.326, 20.205], [6.782, 2.584, 18.632], [10.307, 1.58, 22.298], [5.057, 5.418, 21.813], [1.382, 0.758, 17.938], [10.319, 2.548, 16.475], [7.343, 10.295, 15.192], [1.459, 2.015, 15.041], [9.232, 6.517, 15.622], [5.159, 1.246, 18.204], [6.411, 1.463, 13.339], [2.894, 5.142, 16.255], [0.003, 3.37, 14.066], [1.287, 9.558, 16.331], [3.423, 4.011, 19.901], [10.451, 7.839, 16.471], [3.048, 2.691, 16.328], [1.374, 1.578, 11.24], [5.175, 9.032, 14.677], [7.017, 6.122, 13.189], [8.41, 1.182, 18.044], [8.858, 1.085, 15.839], [4.008, 4.481, 13.971]]}, "structure_after_r2SCAN": {"cell_angstrom": [10.5, 10.5, 29.0], "elements": "O O O O O Si Si O Si Si Si Si O O O O O O Si O O O Si O Si Si O Si Si O O O O O O Si O O O O Si O O O O Si Si Si O O O Si Si Si O O O O O O O Si O O O Si O O Si Si O O Hf O O O Hf Hf O O O O Hf O O Hf O O Hf O Hf O O O Hf O O O O O Hf Hf O O O O O O O Hf O O O O O O O Hf Hf Hf Hf O O O O O Hf O O Hf Hf O O Hf Hf O O Hf Hf O Hf Hf O O O O Lu Hg O Hg Hg O Lu O O O O O Lu O Lu Hg", "tags": "000111011101001011000011101100111010001100010100101011000010011110001111122112112121112111222211122221122222211211121122211122222212112112111221111111111111111111", "positions_angstrom": [[0.65, 7.372, 8.626], [7.923, 1.244, 8.855], [8.606, 9.774, 5.842], [2.603, 2.956, 13.107], [3.138, 10.161, 10.653], [8.241, 6.514, 9.828], [7.054, 9.508, 6.285], [7.171, 6.005, 10.981], [8.193, 2.788, 9.175], [6.254, 4.554, 10.867], [3.577, 5.791, 7.217], [6.805, 8.815, 14.805], [9.646, 9.429, 8.15], [1.666, 3.479, 5.29], [8.991, 7.901, 10.15], [0.365, 2.667, 7.388], [0.81, 4.184, 11.396], [3.218, 6.424, 11.211], [6.63, 6.561, 7.02], [2.725, 1.775, 6.912], [2.504, 6.864, 6.618], [7.392, 6.573, 8.465], [4.016, 7.461, 12.252], [4.932, 8.532, 11.409], [9.08, 3.699, 13.798], [6.426, 0.661, 8.592], [5.607, 0.281, 9.919], [9.789, 4.189, 10.942], [10.016, 9.482, 6.582], [9.395, 3.806, 5.518], [9.525, 2.846, 10.074], [9.402, 5.388, 9.924], [5.103, 9.186, 17.925], [0.58, 0.2, 6.399], [8.419, 4.99, 14.619], [1.262, 1.297, 7.402], [8.175, 3.65, 7.83], [7.003, 2.709, 5.591], [6.994, 3.37, 10.089], [5.075, 5.083, 9.927], [0.353, 3.848, 6.242], [1.536, 0.612, 8.83], [5.041, 6.431, 7.309], [4.893, 0.6, 12.391], [3.737, 4.37, 6.471], [3.649, 9.066, 14.642], [5.783, 1.675, 5.9], [3.136, 2.977, 5.906], [8.807, 4.293, 12.247], [4.432, 2.27, 5.173], [0.586, 9.462, 10.459], [7.929, 3.869, 6.244], [3.483, 5.206, 10.134], [1.664, 0.201, 10.368], [6.676, 9.743, 7.858], [6.801, 7.912, 6.115], [5.627, 1.62, 7.535], [6.175, 0.134, 5.459], [7.48, 7.971, 13.581], [0.434, 5.36, 6.858], [0.163, 8.031, 6.165], [10.271, 8.558, 9.372], [3.051, 8.245, 13.286], [5.97, 4.188, 12.386], [4.906, 6.432, 13.211], [0.928, 6.899, 7.071], [2.892, 5.455, 8.649], [7.207, 5.324, 6.133], [4.692, 10.152, 11.121], [1.956, 3.046, 11.624], [3.087, 3.715, 10.653], [3.155, 8.27, 16.001], [10.164, 2.846, 18.275], [1.587, 0.366, 21.627], [10.331, 8.471, 23.637], [6.82, 6.756, 19.919], [6.806, 8.006, 18.157], [3.334, 1.783, 22.111], [2.873, 10.483, 14.758], [10.37, 1.507, 19.831], [6.836, 0.413, 23.582], [3.277, 1.5, 19.914], [10.332, 7.031, 22.114], [0.146, 0.353, 15.029], [1.548, 3.66, 18.181], [8.508, 5.357, 19.536], [5.083, 8.146, 21.824], [1.545, 8.934, 18.178], [1.621, 10.56, 19.503], [3.374, 9.452, 19.722], [5.084, 9.619, 23.212], [8.595, 5.617, 21.628], [3.334, 0.414, 23.583], [8.58, 8.143, 21.826], [3.408, 2.675, 18.227], [8.424, 3.936, 18.007], [6.965, 7.866, 16.102], [6.83, 8.472, 23.64], [5.083, 2.897, 21.82], [6.835, 5.662, 23.583], [5.084, 4.369, 23.211], [1.609, 5.244, 19.57], [10.284, 9.512, 19.791], [10.336, 5.662, 23.587], [3.334, 5.664, 23.585], [3.334, 8.473, 23.638], [8.595, 0.366, 21.628], [1.586, 5.616, 21.628], [10.336, 0.411, 23.585], [10.176, 8.024, 18.371], [5.115, 3.925, 17.945], [8.584, 2.894, 21.825], [3.315, 6.74, 19.945], [8.588, 9.245, 17.935], [1.853, 6.413, 17.824], [1.583, 8.144, 21.827], [8.59, 6.678, 18.024], [3.462, 7.978, 18.232], [3.332, 7.034, 22.112], [6.831, 7.033, 22.114], [1.584, 9.619, 23.213], [5.068, 6.669, 17.978], [6.775, 4.208, 19.888], [8.096, 2.426, 14.138], [5.088, 0.37, 21.627], [10.336, 3.222, 23.635], [8.584, 9.618, 23.213], [6.832, 3.223, 23.636], [1.586, 2.894, 21.823], [1.586, 4.368, 23.212], [8.551, 10.589, 19.508], [3.336, 3.222, 23.637], [6.842, 9.468, 19.71], [5.063, 5.363, 19.51], [6.833, 1.784, 22.112], [10.432, 6.759, 19.936], [10.256, 4.297, 19.747], [8.587, 4.368, 23.212], [5.095, 10.549, 19.488], [6.859, 1.505, 19.999], [6.746, 2.798, 18.461], [10.335, 1.781, 22.111], [5.085, 5.619, 21.626], [1.891, 1.009, 17.662], [10.317, 2.637, 16.305], [7.409, 10.299, 14.923], [1.45, 2.09, 14.954], [9.425, 6.543, 15.522], [5.135, 1.441, 18.02], [6.522, 1.414, 13.209], [2.506, 5.124, 16.398], [0.098, 3.335, 13.864], [1.421, 9.68, 16.169], [3.378, 4.176, 19.709], [10.512, 8.011, 16.281], [3.148, 3.267, 15.863], [1.421, 1.554, 11.25], [5.229, 9.054, 14.45], [7.076, 6.035, 13.227], [8.414, 1.417, 17.897], [8.872, 1.04, 15.769], [3.863, 4.563, 13.574]]}, "run_times": ["melt and quench of 2 cells with the learned potential PET-MAD, 64 runs (162 atoms): 2,402 to 5,779 s each on 4 vCPUs (AMD EPYC, Intel Xeon).", "r²SCAN relaxation, 122 runs (162 atoms): 155 to 1,559 s each on 16 vCPUs (AMD EPYC, Intel Xeon).", "HSE06 single point, 3 runs (162 atoms): 502 to 911 s each on 16 vCPUs (AMD EPYC, Intel Xeon)."]}